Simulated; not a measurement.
{"formula": "CsTlTiI6", "space_group": "P312", "property": "orbital make-up of the electronic states", "method": {"name": "r²SCAN+rVV10, with Löwdin's projections of the states", "program": "our DFT code", "known_error": "In our tests on 61 crystals, our DFT code and VASP agreed within 0.05 eV on a centre and 1 point on a share nine times in ten, but another choice of orbitals often changes a share by 10 to 60% of itself, and typically moves a centre by 0.1 eV, or by 0.3 for an early metal's d and 0.7 for a metal's p."}, "notes": ["Our DFT code projects the states on free atoms' orbitals, made orthogonal by Löwdin's method, and our own script averages over energy, so counts and shares are approximate.", "A shell's centre is the mean energy of the middle 80% of its filled states, over all its element's atoms, and its marks are the means around their 10% and 90% points. Its count includes its share of the bonds, so a formally empty shell has one too.", "Energies are from the valence-band top, and states are counted down to −17 eV. A shell may have gaps between its marks, so its centre is a mean and needn't be a level. Weight in a distant band can pull a mark far out, and the centre too.", "The shares of the highest filled and the lowest empty state are means over any states that are degenerate with them. Those within 0.3 eV can differ, since a flatter band nearby can outweigh that state.", "The rest of the states lies in shells that aren't named, such as most elements' outer s, or in no orbital, as between the atoms. Most metals' empty p shells aren't projected on, so their neighbours' counts and shares take in part of that weight.", "The empty d shell of Cs isn't projected on, so the other atoms' shares take in part of that weight.", "These states are calculated without spin–orbit coupling, which would split Cs 5p, I 5p and Tl 6p.", "The remaining notes are on the crystal's structure and ground state.", "The gap of a halide in r²SCAN+rVV10 is typically 25 to 35% too narrow, by our tests.", "With spin–orbit coupling a gap in r²SCAN+rVV10 is usually too narrow, so it needn't be nearer the real one than the gap without."], "structure": {"cell": {"a": 8.292, "c": 7.234}, "sites": [["Cs", "1a", 0, 0, 0], ["Tl", "1d", "1/3", "2/3", 0.5], ["Ti", "1f", "2/3", "1/3", 0.5], ["I", "6l", 0.4037, 0.0569, 0.723]], "relaxed_in": "r²SCAN+rVV10", "starting_structure": "a calculated one from the Alexandria database"}, "values": {"filled_shells": {"Cs 5p": {"electrons_per_atom": 6.0, "centre_eV": -7.68, "lower_mark_eV": -7.7, "upper_mark_eV": -7.6}, "Tl 6s": {"electrons_per_atom": 1.9, "centre_eV": -3.9, "lower_mark_eV": -4.8, "upper_mark_eV": -0.1}, "Tl 6p": {"electrons_per_atom": 1.0, "centre_eV": null, "lower_mark_eV": null, "upper_mark_eV": -0.8}, "Ti 3d": {"electrons_per_atom": 2.6, "centre_eV": -2.3, "lower_mark_eV": null, "upper_mark_eV": -1.3}, "I 5p": {"electrons_per_atom": 5.3, "centre_eV": -1.56, "lower_mark_eV": -2.9, "upper_mark_eV": -0.4}}, "shares_within_0.3_eV_of_the_valence_band_top_percent": {"I 5p": 76, "Tl 6s": 17, "Ti 3d": 5, "the rest": 1}, "shares_within_0.3_eV_of_the_conduction_band_bottom_percent": {"Ti 3d": 80, "I 5p": 16, "Tl 6p": 1, "Tl 6s": 1, "the rest": 2}, "shares_of_the_highest_filled_state_percent": {"I 5p": 76, "Tl 6s": 18, "Ti 3d": 5, "the rest": 1}, "shares_of_the_lowest_empty_state_percent": {"Ti 3d": 85, "I 5p": 12, "Tl 6p": 1, "the rest": 2}}, "ground_state": {"method": "r²SCAN+rVV10", "program": "our DFT code", "energy_above_hull_meV_per_atom": 110, "magnetic_order": "none"}, "notes_on_the_results": {"notes": ["Part of Tl 6p lies far down, among the s bands, which pull its lower mark down to −11.9 eV, and can pull its centre too, which comes out at −3.56 eV, so neither is given as a value.", "Part of Ti 3d lies far down, among the s bands, which pull its lower mark down to −4.6 eV, so that isn't given as a value.", "The highest energy at which Cs 5p holds most of the states is −7.61 eV, and the next band begins 2.75 eV above that."]}, "run_times": {"this_property": ["Our DFT code, r²SCAN+rVV10 single point with density of states (9 atoms, 4×4×4 k-mesh, 8×8×8 k-mesh for the density of states): 44 s on 16 vCPUs (Intel Xeon)."]}}